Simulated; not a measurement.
{"material": "amorphous Al₄₇B₃₁Y₂₂ oxide", "family": "silicate glasses and oxynitrides", "design": {"base": "Al", "second": "B", "second_percent": 31, "third": "Y", "third_percent": 22, "fourth": null, "fourth_percent": 0, "nitrogen": 0}, "nominal_atomic_percent": {"Al": 18.8, "B": 12.4, "O": 60.0, "Y": 8.8}, "method": "One cell of this glass, which learned potentials quenched from the melt and DFT then relaxed. One cell's values scatter about the glass's. Springs kept the hot anions from pairing. So fast a quench leaves more disorder than a real glass has, and the composition may really crystallise or unmix. VASP then calculated the cells in r²SCAN+rVV10 at one k-point, without spin. A cell counts as relaxed if no force is over 0.15 eV/Å. A learned potential proposes how the ions follow a strain or a field, and directions in which it slides are pinned. That can leave one cell's modulus a fifth too high. The moduli are Voigt's averages, an upper bound. Neighbours are counted within 1.32 times the cation's usual distance to its three nearest anions, and their means are over the cations. The mean bond length averages each kind of bond's median. The formation energy is from the elements' crystals and molecules, whose runs had their own cutoff and k-meshes, with no correction. The electrons' responses are plain r²SCAN's. The spectrum is of independent electrons on a finer mesh, with the empty bands raised by HSE06's shift. Tauc's line is fitted where α is 30,000 to 200,000 per cm, and no gap is given where it ends well below the cells' lowest transitions. The index is at 633 nm, from ε∞ in a finite field, with that spectrum's dispersion.", "check_against_measurements": {"summary": "Against measurements on dense films and bulk glasses of oxides and oxynitrides, this method's mean error, and its root-mean-square error in a change, were: density 1% low and 5% (45 cases); Young's modulus 18% low and 21% (29 cases); index 1% high and 3% (34 cases); dielectric constant κ 3% low and 37% (76 cases); Tauc gap 13% low and 23% (31 cases, and 1 with no value). Over amorphous materials of all sorts, they were 1% high and 2% for 50 bond lengths, and 1% high and 13% for 53 coordination numbers. No formation energy or thermal conductivity was compared.", "properties": {"density": {"bar": "met", "least_change_taken_as_resolved": "12%"}, "Young's modulus": {"bar": "missed, with an error in a change of 21% (23% among films), against a bar of 11% and 64% for predicting no change", "least_change_taken_as_resolved": "26%"}, "refractive index": {"bar": "missed, with an error in a change of 4.1% among films, against a bar of 3.5% and 19% for predicting no change", "least_change_taken_as_resolved": "7%"}, "dielectric constant κ": {"bar": "missed, with an error in a change of 37% (45% among films), against a bar of 15% and 90% for predicting no change", "least_change_taken_as_resolved": "57%"}, "Tauc gap": {"bar": "missed, with an error in a change of 23%, against a bar of 9% and 39% for predicting no change", "least_change_taken_as_resolved": "26%"}, "mean bond length": {"bar": "missed, with an error in a change of 2.7% among films, against a bar of 2% and 22% for predicting no change", "least_change_taken_as_resolved": "4%"}, "mean coordination number": {"bar": "missed, with an error in a change of 13% (15% among films), against a bar of 10% and 69% for predicting no change", "least_change_taken_as_resolved": "17%"}}}, "atoms_in_the_cell": {"Al": 19, "B": 12, "O": 60, "Y": 9}, "density_g_per_cm3": 3.47, "youngs_modulus_gpa": 115.709, "mean_coordination": 4.7, "mean_bond_length_angstrom": 1.9, "formation_energy_ev_per_atom": -3.197, "bulk_modulus_gpa": 98.148, "shear_modulus_gpa": 44.383, "failures": [], "structure_from_the_learned_potential": {"cubic_cell_side_angstrom": 10.487, "positions_angstrom": {"Al": [[3.513, 5.992, 7.641], [2.215, 8.71, 8.281], [9.117, 1.056, 9.929], [4.391, 0.259, 8.594], [0.202, 4.69, 0.366], [4.874, 0.819, 5.623], [10.044, 6.015, 5.034], [9.829, 0.897, 4.744], [9.139, 8.652, 3.35], [7.445, 5.983, 6.47], [6.942, 2.413, 4.171], [1.279, 8.697, 3.941], [7.24, 5.408, 3.599], [2.224, 5.642, 3.039], [4.882, 7.993, 9.902], [5.953, 8.177, 4.689], [7.506, 9.368, 9.678], [6.991, 7.876, 2.045], [1.57, 1.146, 8.679]], "B": [[5.806, 5.398, 8.802], [1.734, 3.831, 8.62], [2.843, 3.011, 2.204], [4.319, 7.19, 2.09], [2.121, 0.923, 4.909], [5.329, 0.22, 3.223], [1.106, 1.652, 0.791], [3.391, 7.029, 5.149], [6.115, 9.243, 7.219], [9.258, 0.961, 7.488], [8.29, 3.185, 0.555], [9.1, 3.602, 6.541]], "O": [[5.292, 7.796, 2.845], [7.415, 8.607, 3.639], [6.857, 8.729, 6.248], [2.106, 10.11, 4.609], [2.719, 10.478, 8.035], [10.02, 10.1, 3.64], [2.67, 3.816, 3.308], [8.849, 8.007, 1.718], [4.457, 9.819, 10.056], [6.216, 8.886, 8.538], [1.919, 2.672, 7.857], [6.573, 4.384, 9.519], [8.749, 2.197, 4.192], [8.111, 0.494, 8.284], [5.32, 6.218, 9.951], [1.074, 8.253, 7.1], [6.287, 1.182, 3.038], [9.883, 5.928, 9.995], [3.855, 7.792, 0.956], [8.95, 5.239, 3.862], [2.527, 7.285, 4.06], [6.822, 6.263, 8.067], [9.537, 0.197, 6.321], [1.569, 2.399, 1.888], [6.577, 8.284, 0.357], [1.192, 3.702, 9.845], [6.377, 3.922, 3.497], [5.231, 1.691, 9.077], [3.616, 7.595, 8.453], [2.047, 1.16, 10.397], [9.016, 2.364, 7.148], [9.335, 3.846, 1.223], [8.548, 2.725, 9.774], [2.077, 4.973, 7.97], [6.637, 6.391, 4.948], [10.232, 4.136, 6.043], [5.142, 10.263, 7.044], [3.972, 2.862, 1.479], [7.862, 4.228, 6.53], [9.076, 6.611, 6.401], [3.267, 1.583, 5.376], [0.972, 1.775, 4.812], [7.094, 2.956, 1.135], [6.146, 2.014, 5.74], [10.315, 1.266, 0.762], [5.22, 10.07, 4.423], [3.162, 5.861, 5.88], [1.28, 8.667, 2.187], [10.345, 0.814, 8.546], [4.473, 0.033, 2.2], [7.73, 0.241, 0.265], [7.017, 6.047, 1.907], [1.541, 8.87, 9.885], [3.907, 5.894, 2.341], [1.015, 5.214, 4.343], [4.842, 4.899, 7.909], [1.036, 5.542, 1.674], [4.391, 7.821, 5.5], [8.896, 8.357, 9.313], [10.289, 7.721, 4.388]], "Y": [[2.052, 3.805, 5.795], [7.807, 6.399, 10.047], [5.752, 1.183, 0.752], [6.854, 2.703, 7.998], [5.474, 4.537, 1.244], [10.27, 3.594, 3.272], [9.518, 8.567, 7.158], [2.757, 9.73, 1.057], [0.179, 7.706, 0.551]]}}, "structure_relaxed_by_dft": {"cubic_cell_side_angstrom": 10.476, "positions_angstrom": {"Al": [[3.513, 5.986, 7.64], [2.213, 8.711, 8.248], [9.11, 1.044, 9.912], [4.378, 0.273, 8.584], [0.201, 4.682, 0.373], [4.87, 0.812, 5.627], [10.04, 6.012, 5.032], [9.817, 0.898, 4.724], [9.137, 8.646, 3.328], [7.437, 5.982, 6.466], [6.932, 2.413, 4.175], [1.285, 8.677, 3.936], [7.229, 5.4, 3.595], [2.228, 5.632, 3.04], [4.876, 7.996, 9.89], [5.954, 8.175, 4.686], [7.499, 9.363, 9.666], [6.981, 7.869, 2.045], [1.568, 1.151, 8.657]], "B": [[5.806, 5.404, 8.801], [1.73, 3.83, 8.619], [2.841, 2.998, 2.214], [4.309, 7.188, 2.097], [2.113, 0.92, 4.903], [5.321, 0.21, 3.227], [1.108, 1.651, 0.782], [3.397, 7.023, 5.149], [6.115, 9.231, 7.219], [9.241, 0.956, 7.47], [8.275, 3.175, 0.557], [9.09, 3.594, 6.525]], "O": [[5.289, 7.785, 2.855], [7.414, 8.608, 3.631], [6.862, 8.723, 6.245], [2.098, 10.095, 4.599], [2.717, 10.473, 8.004], [10.003, 10.1, 3.612], [2.669, 3.801, 3.322], [8.835, 7.975, 1.708], [4.439, 9.816, 10.037], [6.209, 8.865, 8.539], [1.913, 2.677, 7.839], [6.579, 4.388, 9.526], [8.733, 2.203, 4.193], [8.096, 0.476, 8.275], [5.307, 6.22, 9.946], [1.081, 8.247, 7.059], [6.275, 1.182, 3.05], [9.88, 5.919, 9.98], [3.851, 7.795, 0.96], [8.941, 5.24, 3.858], [2.535, 7.278, 4.055], [6.824, 6.263, 8.067], [9.523, 0.191, 6.298], [1.57, 2.379, 1.896], [6.562, 8.29, 0.366], [1.189, 3.69, 9.845], [6.363, 3.919, 3.506], [5.221, 1.701, 9.077], [3.608, 7.594, 8.444], [2.053, 1.169, 10.369], [8.994, 2.36, 7.14], [9.322, 3.837, 1.225], [8.535, 2.712, 9.762], [2.082, 4.985, 7.991], [6.637, 6.391, 4.941], [10.226, 4.132, 6.029], [5.145, 10.257, 7.048], [3.971, 2.852, 1.485], [7.849, 4.229, 6.517], [9.072, 6.601, 6.399], [3.264, 1.576, 5.372], [0.966, 1.773, 4.806], [7.075, 2.955, 1.138], [6.135, 2.013, 5.741], [10.306, 1.255, 0.75], [5.221, 10.047, 4.431], [3.165, 5.851, 5.878], [1.278, 8.642, 2.178], [10.336, 0.807, 8.526], [4.47, 0.016, 2.197], [7.724, 0.243, 0.269], [6.998, 6.039, 1.912], [1.544, 8.877, 9.853], [3.902, 5.882, 2.336], [1.022, 5.22, 4.347], [4.845, 4.89, 7.902], [1.042, 5.506, 1.683], [4.4, 7.809, 5.51], [8.9, 8.356, 9.316], [10.276, 7.714, 4.379]], "Y": [[2.064, 3.801, 5.779], [7.806, 6.396, 10.055], [5.745, 1.175, 0.759], [6.837, 2.722, 7.998], [5.457, 4.53, 1.219], [10.268, 3.597, 3.272], [9.509, 8.561, 7.151], [2.745, 9.727, 1.058], [0.179, 7.708, 0.521]]}}, "run_times": ["melt and quench on the learned potential PET-MAD-S 1.6 (with VASP's single points, to correct its pressure), 6 runs (100 atoms): 7,462 to 7,726 s each on 4 vCPUs (AMD EPYC).", "r²SCAN+rVV10 relaxation in VASP, 6 runs (100 atoms): 252 to 440 s each on 16 vCPUs (AMD EPYC).", "r²SCAN response to a field in VASP, 4 runs (100 atoms): 1,073 to 1,532 s each on 16 vCPUs (AMD EPYC, Intel Xeon).", "r²SCAN+rVV10 force constants in VASP, 4 runs (100 atoms): 244 to 548 s each on 16 vCPUs (AMD EPYC, Intel Xeon).", "r²SCAN+rVV10 elastic constants in VASP, 5 runs (100 atoms): 565 to 1,120 s each on 16 vCPUs (AMD EPYC, Intel Xeon).", "HSE06 levels in VASP, 4 runs (100 atoms): 105 to 192 s each on 16 vCPUs (AMD EPYC, Intel Xeon).", "r²SCAN optical spectrum in VASP, 4 runs (100 atoms): 488 to 763 s each on 16 vCPUs (AMD EPYC).", "r²SCAN+rVV10 elastic constants in VASP, with no result: 696 s on 16 vCPUs (Intel Xeon)."]}